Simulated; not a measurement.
{"formula": "Ca3MgNp2N6", "space_group": "C2/m", "property": "relaxed structure and formation energy", "method": {"name": "r²SCAN", "program": "dft", "known_error": "On compounds of Pa to Cm in our tests, with or without rVV10, it missed over 50 measured formation enthalpies by 0.07 to 0.08 eV per atom and 147 volumes by 2.2% on average."}, "notes": ["A learned potential took the relaxation's first steps, and DFT finished it. No distortion of lower symmetry was looked for, except any that an order of spins or orbitals brings, so the crystal may be unstable against one.", "The values with spin–orbit coupling rest on a further run, with no atom moved and the spins started along c. All the others leave it out. With Pa to Cm we haven't tested the coupling's effect on the formation energy against measurement, and it can differ much between functionals and between programs.", "The hull is built from a list of measured and predicted phases of these elements, in the same method. Most of those were relaxed by a learned potential and then loosely by DFT, which in a few left the potential's cell as it was.", "In our tests the cohesive energies of Th to Cm missed by up to 1 eV per atom.", "A label such as Ca1 counts that element's sites, in the structure's order.", "The formation energy is relative to fcc Ca, hcp Mg, α-Np and N₂ molecules.", "Our list of phases has no other structure of this formula, so none was compared.", "A partly filled 5f shell has several states in r²SCAN, and a calculation can end in one that is up to 0.1 eV per atom above the lowest, with another gap and another ranking of the magnetic orders.", "The moments on neptunium are the spins alone, without the orbital moment, which opposes the spin and is usually as large or larger. The real moments on neptunium, and their order, may be quite different, or they may vanish.", "Neptunium has no stable isotope, so this crystal is radioactive.", "Its two gaps alone don't show whether spin–orbit coupling has inverted the bands.", "With spin–orbit coupling a gap in r²SCAN is usually too narrow, unless the bands are inverted, so it needn't be nearer the real one than the gap without.", "r²SCAN can choose the wrong magnetic order, or give one to a crystal that really has none."], "structure": {"cell": {"a": 14.283, "b": 3.537, "c": 7.02, "beta": 105.72}, "sites": [["Ca", "2a", 0, 0, 0], ["Ca", "4i", 0.3371, 0, 0.6578], ["Mg", "2c", 0, 0, 0.5], ["Np", "4i", 0.3372, 0, 0.182], ["N", "4i", 0.159, 0, 0.5955], ["N", "4i", 0.1832, 0, 0.082], ["N", "4i", 0.4839, 0, 0.2418]], "relaxed_in": "r²SCAN", "before_relaxation": {"source": "a calculated one from the Alexandria database", "space_group": "C2/m", "cell": {"a": 14.56, "b": 3.49, "c": 6.947, "beta": 105.38}, "sites": [["Ca", "2a", 0, 0, 0], ["Ca", "4i", 0.3379, 0, 0.6629], ["Mg", "2c", 0, 0, 0.5], ["Np", "4i", 0.3377, 0, 0.1795], ["N", "4i", 0.1615, 0, 0.6029], ["N", "4i", 0.18, 0, 0.0679], ["N", "4i", 0.4853, 0, 0.2478]]}}, "values": {"formation_energy_eV_per_atom": -1.394, "energy_above_hull_meV_per_atom": 29, "cohesive_energy_eV_per_atom": 5.18, "band_gap_eV": 0.43, "gap_is_direct": false, "least_direct_gap_eV": 0.44, "density_g_per_cm3": 6.84, "volume_Å3_per_atom": 14.22, "magnetic_order": "ferromagnetic", "kind_of_order_is_decided_in_this_method": true, "net_moment_μB_per_formula_unit": 4.0, "formation_energy_with_spin_orbit_eV_per_atom": -1.416, "band_gap_with_spin_orbit_eV": 0.3, "dimensions_of_bonding": 3, "is_polar": false, "nearest_neighbours_Å": {"Np–N": 2.02, "Mg–N": 2.19, "Ca–N": 2.46}, "neighbours": {"Ca1 and Ca2": "6 N at 2.46 to 2.61 Å [CaN₆ octahedron, angles 80 to 97°]", "Mg": "6 N (2 at 2.19 and 4 at 2.50 Å, the nearest two 180° apart) [MgN₆ octahedron, uneven bonds, angles 84 to 96°]", "Np": "6 N at 2.02 to 2.52 Å, 2 Mg at 3.27 Å, 5 Ca (1 at 3.34, 2 at 3.43 and 2 at 3.48 Å) and 4 Np (2 at 3.52 and 2 at 3.54 Å) [NpN₆ octahedron, uneven bonds, angles 82 to 98°]", "N1": "1 Mg at 2.19 Å, 2 Np at 2.35 Å and 3 Ca (1 at 2.46 and 2 at 2.52 Å)", "N2": "3 Np (1 at 2.12 and 2 at 2.52 Å) and 3 Ca (1 at 2.52 and 2 at 2.61 Å)", "N3": "1 Np at 2.02 Å, 3 Ca (1 at 2.46 and 2 at 2.50 Å) and 2 Mg at 2.50 Å"}, "shortest_distances_of_other_pairs_Å": {"Ca–Mg": 3.34, "Ca–Ca": 3.35, "Mg–Mg": 3.54}, "lowest_mixture_of_other_formulas": [{"formula": "Ca2NpN3", "space_group": "C2/m", "share_of_atoms": 0.667, "formation_energy_eV_per_atom": -1.465, "structure_is_by_analogy": true}, {"formula": "Mg3NpN4", "space_group": "I4/mmm", "share_of_atoms": 0.222, "formation_energy_eV_per_atom": -1.246, "structure_is_by_analogy": true}, {"formula": "CaNpN2", "space_group": "R-3m", "share_of_atoms": 0.111, "formation_energy_eV_per_atom": -1.523, "structure_is_from": "OQMD"}], "energy_above_that_mixture_meV_per_atom": 29}, "notes_on_the_results": {"notes": ["Through its 6 N, Ca1 shares edges with 6 Ca, 2 Mg and 4 Np, and corners with 4 Mg and 2 Np. Through its 6 N, Ca2 shares edges with 6 Ca, 2 Mg and 4 Np, and corners with 1 Mg and 5 Np. Through its 6 N, Mg shares edges with 6 Ca, 2 Mg and 4 Np, and corners with 6 Ca. Through its 6 N, Np shares edges with 6 Ca, 2 Mg and 4 Np, and corners with 6 Ca.", "The band gap is indirect, from Γ to the zone-boundary point k = (1, 0, 0). Both edges of the gap belong to the majority spin. The least direct gap within one spin lies at the zone-boundary point k = (1, 0, 0). r²SCAN puts the filled 5f levels of neptunium too high and the empty ones too low, so the real gap may be much wider than r²SCAN's. Here k is in the reciprocal axes of the conventional cell."]}, "run_times": {"relaxation_and_ground_state": ["The learned potential PET-OMat, first guess at the structure, which DFT may not use (12 atoms): 7 s on 4 vCPUs (AMD EPYC).", "r²SCAN single point, 7 runs (12 atoms): from 15 s (108 k-points, light settings) to 51 s (120 k-points, spin-polarised, light settings) on 4 vCPUs, summing to 4.8 min.", "r²SCAN single point, 29 runs (spin-polarised): from 10 s (24 atoms, 60 k-points, light settings) to 2.2 min (24 atoms, 144 k-points) on 16 vCPUs, summing to 16 min.", "r²SCAN relaxation (12 atoms, 135 k-points, spin-polarised, 9 steps): 53 s on 16 vCPUs (AMD EPYC).", "r²SCAN single point with band energies, 2 runs (12 atoms, 288 k-points, spin-polarised): 21 s (bands at 10 k-points) and 31 s (bands at 205 k-points) on 16 vCPUs (AMD EPYC).", "r²SCAN single point with band energies (12 atoms, 80 k-points, bands at 14 k-points, spin-polarised): 78 s on 4 vCPUs (Intel Xeon).", "r²SCAN+SOC single point with band energies, 2 runs (12 atoms, 80 k-points): 60 s (bands at 14 k-points) and 4.7 min (with a search for the band edges over many further k-points) on 16 vCPUs.", "Together these used 6.6 vCPU-hours."]}}